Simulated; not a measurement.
{"material": "amorphous SiO₂/largely crystalline HfO₂ with an oxide layer of 50% Ta and 50% Y, at 3.6×10¹⁴ cations/cm²", "family": "thinner and thicker dipole layers between amorphous silica and largely crystalline hafnia", "design": {"dopant": "Y", "codopant": "Ta", "share": 50, "cations": 4}, "added_cations_1e14_per_cm2": {"Ta": 1.81, "Y": 1.81}, "method": "Learned potentials made this structure. NEP89 quenched the two films, and PET-MAD relaxed them, and then, with every mass set to 25 u, melted the middle of the stack at 5000 K, held it at 3200 K for 4.5 ps, cooled it to 1400 K in 9 ps and then to 100 K, and relaxed it. r²SCAN at 500 eV (PAW, Γ point, dipole correction) then relaxed it for up to 12 steps, towards 0.12 eV/Å. Atoms tagged 0 stayed where the potentials put them, and those tagged 2 moved as one body. The undoped stacks' and crystalline oxides' values were calculated beforehand in the DFT code, with the same PAW files. A threshold shift is the vacuum step of a blank, which is the same stack with a layer of HfO₂, less this stack's. The blank's layer has as many cations as this one. What HSE06 adds to the blank is taken from a blank with eight. No cell was tested for whether bonds still join the silica to the hafnia.", "check_against_measurements": "At this dose the method failed its check. With La, Al and Y, mean shifts from the blank were 0.165 V off, where predicting no shift gives 0.166, though the three came out in the measured order. From the stack with no layer, which wasn't the check's zero, they were 0.05 V off. The measured values were interpolated or scaled from other doses, and the other elements and quantities are unchecked at this one. Measured with Ta alone, in other stacks: about +0.1 V from a cap of unknown dose (Sato et al., VLSI Symposium 2008). Measured with Y alone, in other stacks: −0.14 V for 0.1 nm of its oxide, and −0.22 V for 0.7 nm (Zheng et al., IEEE Transactions on Electron Devices, 2022).", "limits": "There is no silicon channel, gate metal or fixed charge, and the layer was put at the interface by hand. The potentials have no explicit long-range electrostatics. PET-MAD's energies favour large dipoles more than r²SCAN's do, so it probably exaggerates differences between layers. The slab's free faces can set its gap. The melt's height is fixed by an assumed volume for each oxide, which the added thickness mostly repeats.", "note": "This is one small glass. Its step scatters from glass to glass by 0.6 to 1.2 V, depending on the layer, so only the mean of many is a prediction. A state's shares are as the DFT code divides it among the atoms, and another division would give other shares.", "zero_of_the_shifts": "The blank only adds HfO₂ to HfO₂, which should shift nothing, yet its vacuum step lies 0.21 ± 0.05 V from that of the stack with no layer, for an unknown cause. So the zero of these shifts is unsure by about that much, and those from the blank were mostly more negative than the measured ones. This layer's mean shift is negative from the blank and positive from the stack with no layer, so the calculation doesn't show which way it moves a threshold.", "threshold_shift_of_all_cells_V": {"mean": -0.13, "standard_error": 0.082, "cells": 127, "mean_from_the_stack_with_no_layer": 0.084}, "r2SCAN": {"vacuum_step_hafnia_less_silica_eV": -0.774, "slab_gap_eV": 3.852, "highest_filled_state_shares": {"O": 0.95, "Si": 0.0, "Hf": 0.05, "Y": 0.0, "Ta": 0.0}, "lowest_empty_state_shares": {"O": 0.35, "Si": 0.02, "Hf": 0.08, "Y": 0.0, "Ta": 0.55}, "threshold_shift_V": -0.581, "largest_force_left_eV_per_angstrom": 0.109, "dopants": {"Ta": {"effective_coordination_number": 4.82, "oxygen_bond_angstrom": 1.924, "share_of_its_oxygens_on_Si": 0.36, "share_of_its_oxygens_on_Hf": 0.73}, "Y": {"effective_coordination_number": 4.99, "oxygen_bond_angstrom": 2.24, "share_of_its_oxygens_on_Si": 0.6, "share_of_its_oxygens_on_Hf": 0.6}}, "Si_O_Si_bridges": 41, "oxygens_on_one_Si": 14, "O_O_bonds": 0}, "structure_from_the_learned_potentials": {"cell_angstrom": [10.5, 10.5, 28.0], "elements": "O O O O O O Si Si O Si Si O Si Si O O O Si O O O O O Si O Si O O O O O O Si O O Si Si Si O Si O O O O Si O O O Si O O Si Si Si O Si O O O Si O Si O O O Si O O O Si O O O Hf O Hf O O Hf O O O O O Hf Hf O O O O O O Hf O Hf O O O O Hf O O O O O O Hf Hf Hf Hf O O Hf O O O Hf Hf O O O Hf O O O Hf Hf Hf O Hf O O O Hf Hf O O Hf O O O O O Hf O O O Y Y O O O Ta Ta O O", "tags": "010010110101110000001111100001100101110110010101000011100010001111111111211221122212122212112112111122211112121122222122212122222121121112112111111111111111", "positions_angstrom": [[6.141, 8.973, 7.345], [8.054, 2.318, 12.833], [9.391, 1.949, 9.104], [10.166, 5.298, 6.298], [0.83, 7.782, 9.949], [6.963, 2.756, 8.457], [8.319, 3.226, 9.245], [4.08, 9.647, 13.197], [1.742, 6.793, 5.526], [4.618, 8.519, 10.373], [8.683, 5.002, 6.905], [9.063, 0.453, 11.139], [7.505, 3.765, 12.332], [5.386, 5.706, 15.98], [5.403, 3.307, 6.499], [3.148, 7.397, 7.703], [1.824, 9.548, 8.028], [3.17, 6.574, 6.299], [3.683, 3.306, 8.477], [4.172, 9.455, 9.094], [5.321, 9.042, 14.041], [8.904, 7.731, 17.727], [8.76, 7.388, 10.663], [3.302, 3.35, 10.029], [4.219, 6.964, 10.125], [0.199, 6.823, 6.049], [8.494, 9.266, 6.621], [4.538, 7.1, 5.57], [6.724, 8.22, 5.049], [3.358, 1.785, 10.439], [0.382, 3.523, 12.639], [7.877, 6.436, 6.683], [0.592, 8.653, 8.615], [1.92, 4.068, 10.483], [10.077, 9.801, 9.098], [9.055, 0.42, 9.536], [10.338, 7.318, 11.16], [6.899, 9.059, 13.677], [7.638, 0.006, 8.859], [7.248, 7.416, 11.22], [4.275, 0.673, 12.713], [3.407, 5.007, 6.55], [8.854, 4.558, 8.478], [0.285, 5.804, 11.471], [5.357, 8.448, 5.988], [8.298, 4.799, 13.278], [4.016, 9.436, 6.33], [2.98, 2.847, 12.609], [8.147, 7.855, 5.839], [7.968, 3.675, 6.219], [6.979, 1.038, 6.512], [7.304, 10.127, 7.332], [2.985, 1.347, 11.964], [5.161, 5.665, 9.978], [6.245, 8.543, 10.576], [4.506, 4.257, 7.466], [0.11, 7.644, 7.451], [5.345, 5.358, 8.379], [7.286, 7.681, 12.846], [3.329, 9.028, 7.778], [9.567, 7.525, 5.071], [6.842, 2.643, 6.847], [7.861, 3.652, 10.743], [4.241, 2.889, 14.853], [3.874, 8.845, 11.79], [8.4, 0.776, 12.544], [4.437, 4.376, 10.692], [2.891, 9.542, 14.317], [6.524, 5.996, 10.814], [1.295, 4.625, 11.886], [10.486, 8.215, 12.465], [1.678, 0.502, 12.192], [10.358, 3.563, 22.949], [3.206, 9.419, 16.468], [9.15, 5.179, 16.85], [10.356, 10.254, 21.423], [5.106, 9.135, 21.136], [4.639, 0.41, 16.776], [5.137, 4.493, 18.614], [5.106, 6.413, 20.937], [5.107, 3.884, 21.127], [6.854, 3.564, 22.946], [9.437, 0.491, 13.774], [8.606, 9.139, 21.131], [5.052, 0.571, 18.801], [6.856, 5.002, 21.417], [10.359, 6.37, 22.889], [10.354, 1.12, 22.9], [6.868, 10.416, 19.317], [1.605, 9.134, 21.132], [9.491, 2.605, 15.654], [3.408, 5.151, 19.32], [1.605, 7.661, 22.52], [3.212, 0.265, 19.352], [1.892, 5.837, 15.157], [8.607, 3.889, 21.134], [4.191, 5.514, 14.823], [2.442, 5.216, 13.02], [1.188, 3.948, 15.392], [8.573, 1.04, 18.782], [5.114, 1.163, 20.939], [8.606, 6.416, 20.934], [3.353, 8.81, 22.951], [5.843, 4.215, 16.565], [1.075, 7.888, 18.494], [9.074, 10.418, 17.165], [5.566, 2.185, 16.219], [1.606, 2.415, 22.525], [8.726, 5.932, 18.653], [5.106, 7.663, 22.523], [10.316, 4.981, 19.209], [0.006, 6.019, 14.517], [10.358, 5.0, 21.417], [3.357, 6.367, 22.892], [1.611, 6.411, 20.934], [10.354, 8.811, 22.948], [3.356, 10.248, 21.422], [9.928, 4.005, 14.263], [6.856, 6.37, 22.892], [6.857, 8.812, 22.949], [8.607, 1.168, 20.94], [1.451, 1.186, 18.8], [1.608, 3.882, 21.13], [1.648, 5.532, 17.178], [3.358, 3.561, 22.948], [3.357, 5.0, 21.418], [8.605, 7.666, 22.519], [5.108, 2.416, 22.522], [3.359, 1.119, 22.892], [8.403, 0.924, 15.568], [1.602, 1.162, 20.942], [7.834, 9.187, 14.973], [6.952, 5.054, 19.218], [6.856, 10.254, 21.424], [0.395, 3.882, 17.373], [10.314, 10.304, 19.257], [2.657, 7.508, 16.112], [8.607, 2.416, 22.526], [6.649, 1.359, 14.871], [3.872, 8.589, 18.109], [6.861, 1.121, 22.9], [1.544, 10.329, 17.167], [2.004, 2.771, 17.878], [2.786, 6.843, 18.246], [6.614, 6.578, 15.559], [5.001, 2.508, 18.364], [7.13, 10.296, 12.653], [0.736, 9.726, 13.62], [8.712, 7.085, 15.392], [5.914, 3.893, 12.768], [0.034, 8.622, 15.706], [10.091, 2.323, 18.551], [10.406, 8.961, 17.546], [4.159, 4.021, 13.443], [7.337, 1.754, 17.332], [4.642, 6.108, 17.379]]}, "structure_after_r2SCAN": {"cell_angstrom": [10.5, 10.5, 28.0], "elements": "O O O O O O Si Si O Si Si O Si Si O O O Si O O O O O Si O Si O O O O O O Si O O Si Si Si O Si O O O O Si O O O Si O O Si Si Si O Si O O O Si O Si O O O Si O O O Si O O O Hf O Hf O O Hf O O O O O Hf Hf O O O O O O Hf O Hf O O O O Hf O O O O O O Hf Hf Hf Hf O O Hf O O O Hf Hf O O O Hf O O O Hf Hf Hf O Hf O O O Hf Hf O O Hf O O O O O Hf O O O Y Y O O O Ta Ta O O", "tags": "010010110101110000001111100001100101110110010101000011100010001111111111211221122212122212112112111122211112121122222122212122222121121112112111111111111111", "positions_angstrom": [[6.141, 8.973, 7.345], [8.177, 2.243, 12.864], [9.391, 1.949, 9.104], [10.166, 5.298, 6.298], [0.866, 7.774, 9.937], [6.963, 2.756, 8.457], [8.328, 3.221, 9.247], [4.191, 9.56, 13.185], [1.742, 6.793, 5.526], [4.676, 8.481, 10.332], [8.683, 5.002, 6.905], [9.109, 0.439, 11.122], [7.61, 3.685, 12.365], [5.523, 5.487, 15.977], [5.403, 3.307, 6.499], [3.148, 7.397, 7.703], [1.824, 9.548, 8.028], [3.17, 6.574, 6.299], [3.683, 3.306, 8.477], [4.172, 9.455, 9.094], [5.431, 8.939, 14.017], [9.082, 7.466, 17.689], [8.821, 7.292, 10.601], [3.362, 3.289, 10.04], [4.242, 6.93, 10.113], [0.199, 6.823, 6.049], [8.494, 9.266, 6.621], [4.538, 7.1, 5.57], [6.724, 8.22, 5.049], [3.468, 1.725, 10.442], [0.434, 3.452, 12.643], [7.877, 6.436, 6.683], [0.592, 8.653, 8.615], [1.972, 3.97, 10.502], [10.077, 9.801, 9.098], [9.06, 0.42, 9.529], [10.388, 7.24, 11.132], [7.004, 8.938, 13.629], [7.638, 0.006, 8.859], [7.301, 7.35, 11.139], [4.377, 0.594, 12.717], [3.407, 5.007, 6.55], [8.854, 4.558, 8.478], [0.386, 5.742, 11.445], [5.357, 8.448, 5.988], [8.392, 4.711, 13.33], [4.016, 9.436, 6.33], [3.018, 2.731, 12.634], [8.147, 7.855, 5.839], [7.968, 3.675, 6.219], [6.979, 1.038, 6.512], [7.304, 10.127, 7.332], [3.08, 1.251, 11.957], [5.179, 5.628, 9.98], [6.311, 8.481, 10.478], [4.506, 4.257, 7.466], [0.11, 7.644, 7.451], [5.345, 5.358, 8.379], [7.326, 7.582, 12.759], [3.329, 9.028, 7.778], [9.567, 7.525, 5.071], [6.842, 2.643, 6.847], [7.927, 3.607, 10.767], [4.388, 2.696, 14.817], [3.98, 8.787, 11.77], [8.49, 0.695, 12.553], [4.488, 4.326, 10.698], [2.997, 9.413, 14.29], [6.565, 5.937, 10.764], [1.363, 4.546, 11.903], [10.492, 8.117, 12.458], [1.796, 0.364, 12.163], [10.469, 3.309, 22.908], [3.321, 9.216, 16.43], [9.267, 4.908, 16.79], [10.467, 9.999, 21.382], [5.217, 8.881, 21.095], [4.76, 0.186, 16.712], [5.253, 4.215, 18.593], [5.217, 6.159, 20.896], [5.218, 3.629, 21.086], [6.965, 3.31, 22.905], [9.55, 0.358, 13.742], [8.717, 8.884, 21.09], [5.159, 0.265, 18.75], [6.967, 4.748, 21.376], [10.47, 6.115, 22.848], [10.465, 0.866, 22.859], [6.995, 10.176, 19.275], [1.716, 8.879, 21.091], [9.662, 2.361, 15.658], [3.53, 4.902, 19.279], [1.716, 7.407, 22.479], [3.32, 0.019, 19.321], [1.994, 5.665, 15.152], [8.718, 3.634, 21.093], [4.313, 5.316, 14.83], [2.528, 5.103, 13.025], [1.3, 3.764, 15.364], [8.69, 0.804, 18.75], [5.225, 0.908, 20.898], [8.717, 6.161, 20.893], [3.464, 8.555, 22.91], [5.959, 3.986, 16.544], [1.269, 7.7, 18.443], [9.171, 10.156, 17.146], [5.694, 1.952, 16.191], [1.717, 2.16, 22.484], [8.832, 5.654, 18.581], [5.216, 7.408, 22.482], [10.424, 4.732, 19.161], [0.116, 5.844, 14.522], [10.469, 4.746, 21.376], [3.468, 6.112, 22.851], [1.722, 6.156, 20.893], [10.465, 8.556, 22.906], [3.467, 9.993, 21.381], [10.012, 3.827, 14.312], [6.966, 6.116, 22.85], [6.968, 8.557, 22.908], [8.718, 0.914, 20.898], [1.574, 0.951, 18.773], [1.719, 3.627, 21.089], [1.8, 5.321, 17.17], [3.468, 3.306, 22.906], [3.468, 4.745, 21.376], [8.716, 7.411, 22.478], [5.219, 2.162, 22.48], [3.47, 0.864, 22.851], [8.538, 0.71, 15.573], [1.713, 0.907, 20.901], [7.963, 9.0, 14.912], [7.069, 4.779, 19.179], [6.967, 9.999, 21.383], [0.557, 3.645, 17.375], [10.437, 10.051, 19.216], [2.817, 7.304, 16.075], [8.718, 2.161, 22.485], [6.798, 1.16, 14.843], [4.045, 8.405, 18.061], [6.972, 0.867, 22.858], [1.664, 10.126, 17.136], [2.156, 2.54, 17.861], [2.963, 6.622, 18.22], [6.743, 6.362, 15.537], [5.149, 2.223, 18.334], [7.234, 10.195, 12.633], [0.842, 9.588, 13.597], [8.831, 6.907, 15.348], [6.013, 3.781, 12.759], [0.175, 8.436, 15.669], [10.232, 2.07, 18.52], [10.552, 8.738, 17.52], [4.262, 3.87, 13.444], [7.491, 1.549, 17.296], [4.804, 5.889, 17.386]]}, "run_times": ["melt and quench of 2 cells with the learned potential PET-MAD, 64 runs (156 atoms): 2,221 to 5,518 s each on 4 vCPUs (AMD EPYC, Intel Xeon).", "r²SCAN relaxation, 127 runs (156 atoms): 96 to 543 s each on 16 vCPUs (AMD EPYC, Intel Xeon).", "HSE06 single point, 4 runs (156 atoms): 345 to 803 s each on 16 vCPUs (AMD EPYC, Intel Xeon)."]}